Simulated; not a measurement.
{"formula": "CaTa4O11", "space_group": "P6_322", "property": "the electronic and static permittivities, Born charges and optical vibrations at Γ", "method": {"name": "the dielectric response, starting from the crystal as relaxed in r²SCAN0", "program": "our DFT code", "run_in": "r²SCAN0", "as_run": ["Our DFT code calculated the response to a field and the vibrations at Γ by perturbation theory in r²SCAN0, for the relaxed crystal. The force constants come from a coarser k-mesh than usual, and are corrected by the change that r²SCAN shows between the two."], "by_quantity": ["birefringence: r²SCAN0, of the electrons alone, at long wavelengths; in size", "refractive index: r²SCAN0, of the electrons alone, at long wavelengths"], "in_general": "Perturbation theory gives the electronic permittivity and, except in most magnets, the Born charges. Where it can't take the ground state's functional, another stands in. Harmonic vibrations give the ions' part. Against measurements, r²SCAN's electronic permittivity was typically 5% off (HSE06's 2%), at worst 31% high or 66% low, and the top frequency 3%. Across 120 crystals, r²SCAN's static permittivity was typically 4% off below 20, and 21% above. Our DFT code gives the electrons' response and force constants. A repeat uses VASP. Our own scripts take slopes where runs give only forces or Berry phases, impose symmetry and sum rules, find the modes, and apply Gonze and Lee's formulas."}, "notes": ["Our DFT code calculated the response to a field and the vibrations at Γ by perturbation theory in r²SCAN0, for the relaxed crystal. The force constants come from a coarser k-mesh than usual, and are corrected by the change that r²SCAN shows between the two."], "values": {"electronic_permittivity": 4.16, "static_permittivity": 33.0, "refractive_index": 2.04, "birefringence": 0.051, "lowest_optical_vibration_at_Γ_in_cm⁻¹": 65, "highest_vibration_at_Γ_without_the_longitudinal_shift_in_cm⁻¹": 938, "highest_vibration_at_Γ_with_the_longitudinal_shift_in_cm⁻¹": 939}, "structure": {"cell": {"a": 6.187, "c": 12.228}, "sites": [["Ca", "2c", "1/3", "2/3", 0.25], ["Ta", "2d", "1/3", "2/3", 0.75], ["Ta", "6g", 0.6411, 0, 0], ["O", "4f", "1/3", "2/3", 0.0339], ["O", "6g", 0.2467, 0, 0], ["O", "12i", 0.0545, 0.4348, 0.6556]], "relaxed_in": "r²SCAN0", "starting_structure": "a measured one from the Crystallography Open Database"}, "notes_on_the_results": {"notes": ["Electronic permittivity ε∞, with the ions held: 4.09 in the plane of a and b and 4.30 along c, with a mean of 4.16. Well below the gap and above the vibrations, the mean gives a refractive index of 2.040, and the birefringence is 0.051, with the higher index for a field along c.", "Born charges in e, as means over directions: Ca +2.48, Ta1 +7.33 (principal values +6.16, +6.16 and +9.67), Ta2 +6.94 (principal values +6.08, +6.61 and +8.15), O1 −2.69 (principal values −3.30, −3.30 and −1.47), O2 −2.81 (principal values −5.27, −2.16 and −1.00), O3 −2.81 (principal values −5.41, −1.94 and −1.07).", "Static permittivity, with the ions free and the cell held: 27.9 in the plane of a and b and 43.3 along c, with a mean of 33.0. Of the 28.8 that the ions add to the mean, 5.42 comes from the vibration at 122 cm⁻¹ (kinetic energy 60% Ta, 22% Ca and 18% O), 5.14 from that at 182 cm⁻¹ (46% Ca, 41% O and 13% Ta) and 3.61 from that at 288 cm⁻¹ (68% O and 32% Ta). The polar vibrations' mean frequency, weighted by what each adds and taken over inverse squares, is 177 cm⁻¹.", "Optical vibrations at Γ, without the longitudinal shift, run from 65 to 938 cm⁻¹, and number 93. The lowest one's kinetic energy is 90% Ta, and the highest one's 100% O. With the field that a long polar wave brings, the highest frequency in any direction is 939 cm⁻¹."]}, "run_times": {"this_calculation": ["Our DFT code, r²SCAN0 DFPT Γ-point phonons with their ground state (32 atoms, 18 k-points): 25 min on 32 vCPUs (AMD EPYC).", "Our DFT code, r²SCAN DFPT Γ-point phonons with their ground state, 2 runs (32 atoms): 31 s (18 k-points) and 83 s (32 k-points) on 16 vCPUs (AMD EPYC).", "Our DFT code, r²SCAN0 single point (32 atoms, 18 k-points): 47 s on 16 vCPUs (AMD EPYC).", "Our DFT code, r²SCAN0 DFPT permittivity and Born charges with their ground state (32 atoms, 18 k-points): 8.4 min on 32 vCPUs (Intel Xeon).", "Together these used 19 vCPU-hours."]}}